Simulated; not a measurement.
{"formula": "C4H16I4N2O2Pb", "space_group": "P2_1/c", "property": "effective masses", "method": {"name": "r²SCAN+rVV10 without spin–orbit coupling or phonons, as the bare bands' conductivity masses, averaged over each edge's carriers at 300 K", "program": "The DFT code and BoltzTraP2 26.3.1", "known_error": "Without spin–orbit coupling, masses in compounds of Tl, Pb, Bi, Po or At can be far off, and in our tests on two lead chalcogenides were about four times the measured ones or more."}, "notes": ["The layers lie in the bc plane.", "A carrier's mass is the harmonic mean over directions.", "The distance to the next band is the least at one k-point, among the states within 0.1 eV of the edge.", "Spin–orbit coupling on its heavy atoms can change the masses markedly.", "Coordinates of k are in the reciprocal axes of the conventional cell.", "The remaining notes are on the crystal's structure and ground state.", "The gap in r²SCAN+rVV10 is typically 20 to 30% too narrow, by our tests.", "With spin–orbit coupling a gap in r²SCAN+rVV10 is usually too narrow, so it needn't be nearer the real one than the gap without."], "caution": "The crystal's structure or ground state is in some doubt; see the notes after the results.", "structure": {"cell": {"a": 10.097, "b": 8.972, "c": 8.88, "beta": 100.34}, "sites": [["N", "4e", 0.2829, 0.0763, 0.4768], ["H", "4e", 0.2064, 0.0097, 0.4215], ["H", "4e", 0.2507, 0.1854, 0.4734], ["H", "4e", 0.2497, 0.0579, 0.7033], ["H", "4e", 0.2617, 0.6973, 0.1034], ["H", "4e", 0.3624, 0.0737, 0.4187], ["H", "4e", 0.3881, 0.6671, 0.2667], ["H", "4e", 0.4189, 0.0928, 0.6832], ["H", "4e", 0.4555, 0.7241, 0.5426], ["Pb", "2a", 0, 0, 0], ["C", "4e", 0.3283, 0.029, 0.639], ["C", "4e", 0.3543, 0.6359, 0.1468], ["O", "4e", 0.4543, 0.6685, 0.0565], ["I", "4e", 0.0237, 0.6998, 0.8058], ["I", "4e", 0.3188, 0.0415, 0.0733]], "relaxed_in": "r²SCAN+rVV10", "starting_structure": "a measured one from the Crystallography Open Database"}, "values": {"electron_mass_mₑ": 0.38, "electron_masses_by_direction_mₑ": {"along b": 0.25, "along c": 0.26, "normal to the bc plane": 23}, "electron_mass_within_layers_mₑ": 0.25, "electron_density_of_states_mass_mₑ": 1.4, "effective_density_of_conduction_states_at_300_K_per_cm3": 4e+19, "conduction_bottom_at": "zone-boundary point k = (0.5, 0, 0)", "distance_to_the_next_conduction_band_eV": 0.0, "hole_mass_mₑ": 0.49, "hole_masses_by_direction_mₑ": {"along b": 0.43, "at 6° from the normal to the ab plane": 0.45, "at 6° from a": 0.64}, "hole_mass_within_layers_mₑ": 0.44, "hole_density_of_states_mass_mₑ": 0.45, "effective_density_of_valence_states_at_300_K_per_cm3": 7.6e+18, "valence_top_at": "zone-boundary point k = (0.5, 0, 0)", "distance_to_the_next_valence_band_eV": 0.32}, "ground_state": {"method": "r²SCAN+rVV10", "program": "dft", "energy_above_hull_meV_per_atom": 86, "magnetic_order": "none"}, "notes_on_the_results": {"notes": ["The remaining notes are on the crystal's structure and ground state.", "The ground state's band edges weren't searched for again with spin–orbit coupling, so its gap with that may be too wide."]}, "run_times": {"this_property": ["r²SCAN+rVV10 single point with band energies, 6 runs (58 atoms, 18 k-points): from 20 s (bands at 26 k-points) to 99 s (bands at 320 k-points) on 16 vCPUs (AMD EPYC), summing to 6.2 min.", "BoltzTraP2, band interpolation and Boltzmann transport (58 atoms, 4 bands, 696 irreducible k-points): 15 s on 4 vCPUs (Intel Xeon).", "Together these used 99 vCPU-minutes."]}}